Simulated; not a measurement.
{"formula": "Ca2GeSe3", "space_group": "Immm", "property": "Bader charges", "method": {"name": "r²SCAN+rVV10, with Bader's analysis of the density", "program": "our DFT code", "known_error": "In our tests on over 100 crystals, our DFT code's and VASP's mean charges of an element differed by 0.01 e in the median, and by about 0.3 e at most, in perchlorates, where our DFT code's match a calculation with all the electrons."}, "notes": ["A Bader charge is not an oxidation state: in a salt it's usually smaller, and in an alloy it also counts how the atoms share the space.", "Our own script averages the atoms' charges, and gives any maximum of the density on a bond between two like atoms of a non-metal or metalloid to those atoms.", "The remaining notes are on the crystal's structure and ground state.", "The gap in r²SCAN+rVV10 is typically 20 to 30% too narrow, by our tests."], "values": {"mean_charges_e": {"Ca": 1.48, "Ge": 0.77, "Se": -1.25}, "mean_basin_volumes_Å3": {"Ca": 13.6, "Ge": 18.9, "Se": 34.1}}, "structure": {"cell": {"a": 4.121, "b": 5.812, "c": 12.395}, "sites": [["Ca", "4i", 0, 0, 0.3336], ["Ge", "2a", 0, 0, 0], ["Se", "2d", 0.5, 0, 0.5], ["Se", "4j", 0.5, 0, 0.1613]], "relaxed_in": "r²SCAN+rVV10", "starting_structure": "a calculated one from the Alexandria database"}, "ground_state": {"method": "r²SCAN+rVV10", "program": "our DFT code", "energy_above_hull_meV_per_atom": 68, "magnetic_order": "none"}, "run_times": {"this_property": ["Our DFT code, r²SCAN+rVV10 single point with Bader charges (6 atoms, 243 k-points): 12 s on 4 vCPUs (AMD EPYC)."]}}